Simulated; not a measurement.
{"formula": "Hf2Ni6Pt", "space_group": "C2/m", "property": "magnetic ground state among collinear orders", "method": {"name": "r²SCAN", "program": "dft", "known_error": "On metals of V to Ni other than oxides and halides in our tests, it told rightly whether a magnet has a net moment or is an antiferromagnet in 82 of 96, made strong magnets' net moments 14% too large on average, and gave moments to 13 of 22 that have no magnetic order. Its competing phases and elements may have used any of our builds. Put on one zero, their energies agreed within 0.13 meV per atom in nine of ten, but about one magnetic run in fifty ended in another state."}, "notes": ["The values leave out spin–orbit coupling."], "values": {"magnetic_order": "none", "kind_of_order_is_decided_in_this_method": true, "net_moment_μB_per_formula_unit": 0.0}, "structure": {"cell": {"a": 4.603, "b": 8.556, "c": 6.304, "beta": 107.3}, "sites": [["Hf", "4i", 0.3806, 0, 0.7202], ["Ni", "4e", 0.25, 0.25, 0], ["Ni", "8j", 0.1394, 0.1692, 0.3487], ["Pt", "2a", 0, 0, 0]], "relaxed_in": "r²SCAN", "starting_structure": "a calculated one, made by putting other elements into a structure from the Materials Project or the Crystallography Open Database and relaxing it with the learned potential PET-OMat"}, "ground_state": {"method": "r²SCAN", "program": "dft", "energy_above_hull_meV_per_atom": 81}, "notes_on_the_results": {"notes": ["No lower state came from starting with parallel or opposed spins."]}}